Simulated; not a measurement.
{"formula": "La4Si2O7S3", "space_group": "I4_1/amd", "property": "electronic permittivity and Born charges", "method": {"name": "HSE06 perturbation theory, with the ions held, on the structure from r²SCAN", "program": "dft", "known_error": "In our tests of HSE06 on 19 crystals without moments, the electronic permittivity was typically 2% from the measured one, and at worst 35% too low."}, "notes": ["Those differ slightly, which adds to the error of any difference between the runs, and can by itself fail a check.", "The indices and the reflectance, at normal incidence, hold well below the gap and above the vibrations, and the polarisability is by Clausius and Mossotti's relation. A single permittivity is a mean over directions, and the single index and the reflectance follow from the mean electronic permittivity. The principal indices are listed lowest first, and the birefringence is their spread.", "Tensors have x along a and y in the plane of a and b, and a Born tensor is that of the atom at its site's listed position, with a row for each direction of the field. An element's sites are numbered in the structure's order.", "The structure's stability wasn't tested in HSE06.", "The remaining notes are on the crystal's structure and ground state.", "The gap in r²SCAN is typically 20 to 30% too narrow, by our tests."], "caution": "Some of these results are doubtful; see the notes after them.", "structure": {"origin_choice": 2, "cell": {"a": 12.159, "c": 14.443}, "sites": [["La", "16g", 0.1709, 0.4209, 0.875], ["La", "16h", 0, 0.0124, 0.3424], ["Si", "16h", 0, 0.1266, 0.0977], ["O", "8e", 0, 0.25, 0.1435], ["O", "16h", 0, 0.0264, 0.1742], ["O", "32i", 0.1164, 0.11, 0.044], ["S", "4a", 0, 0.75, 0.125], ["S", "4b", 0, 0.25, 0.375], ["S", "16f", 0.3506, 0, 0]], "relaxed_in": "r²SCAN", "starting_structure": "a measured one from the Crystallography Open Database"}, "values": {"electronic_permittivity": 4.53, "refractive_index": 2.13, "principal_refractive_indices": [2.118, 2.134, 2.134], "birefringence": 0.016, "reflectance_below_the_gap": 0.13, "electronic_polarisability_Å3_per_formula_unit": 34.4, "electronic_permittivity_tensor": [[4.55, 0, 0], [0, 4.55, 0], [0, 0, 4.49]], "born_charges_e": [{"site": "La1", "mean": 4.11, "tensor": [[4.1, 0.3, 0.23], [0.3, 4.1, -0.23], [0.24, -0.24, 4.13]]}, {"site": "La2", "mean": 4.14, "tensor": [[4.01, 0, 0], [0, 3.91, 0.14], [0, 0.12, 4.51]]}, {"site": "Si", "mean": 3.46, "tensor": [[3.94, 0, 0], [0, 3.41, -0.22], [0, -0.56, 3.03]]}, {"site": "O1", "mean": -2.02, "tensor": [[-1.72, 0, 0], [0, -2.94, 0], [0, 0, -1.39]]}, {"site": "O2", "mean": -2.38, "tensor": [[-2.41, 0, 0], [0, -2.04, 0.18], [0, 0.32, -2.69]]}, {"site": "O3", "mean": -2.32, "tensor": [[-2.65, -0.04, 0.25], [0.08, -1.97, 0.01], [0.21, 0, -2.33]]}, {"site": "S1", "mean": -2.44, "tensor": [[-3.0, 0, 0], [0, -3.0, 0], [0, 0, -1.3]]}, {"site": "S2", "mean": -2.5, "tensor": [[-3.25, 0, 0], [0, -3.25, 0], [0, 0, -1.01]]}, {"site": "S3", "mean": -2.46, "tensor": [[-2.54, 0, 0], [0, -1.78, -0.34], [0, -0.3, -3.04]]}]}, "ground_state": {"method": "r²SCAN", "program": "dft", "energy_above_hull_meV_per_atom": 0, "magnetic_order": "none"}, "notes_on_the_results": {"notes": ["The field's k-mesh was a little too coarse. So HSE06's response is corrected by two thirds of the change that r²SCAN shows from that mesh to a converged one, since HSE06's electronic permittivity changed by about that share in our tests. Uncorrected, the mean electronic permittivity is 4.49."]}, "run_times": {"this_property": ["HSE06 single point (64 atoms, 4 k-points): 54 s on 16 vCPUs (AMD EPYC).", "HSE06 DFPT permittivity and Born charges with their ground state (64 atoms, 4 k-points): 27 min on 32 vCPUs (AMD EPYC).", "r²SCAN DFPT permittivity and Born charges with their ground state (64 atoms, 4 k-points): 4.2 min on 16 vCPUs (AMD EPYC).", "r²SCAN DFPT permittivity and Born charges with their ground state (64 atoms, 16 k-points, further k-points of its own for the field's response): 81 s on 16 vCPUs (AMD EPYC).", "Together these used 16 vCPU-hours."]}}